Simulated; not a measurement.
{"formula": "BaSb3", "space_group": "C2/m", "property": "vacancy", "of": {"defect": "Ba vacancy", "charge": 0}, "method": {"name": "r²SCAN+rVV10 supercell, relaxed in a fixed cell", "program": "dft", "known_error": "In 25 pure metals the vacancy's energy was 0.3 eV from the measured one on average and up to 1.1 eV off; no alloy or metallic compound was checked, and of magnetic compounds only two oxides, whose O vacancies were 0.3 and 0.9 eV too high."}, "notes": ["It is in a supercell of 48 atoms that repeats every 10.8 Å.", "Its cell was run without spin, so no moment was looked for. The defect shifts the Fermi level of so small a cell, so the energy can lie 0.5 eV above a lone defect's.", "In the compound the chemical potential of Ba is at most its element's, and wherever it is lower, the vacancy costs less by as much.", "The values leave out spin–orbit coupling."], "values": {"formation_energy_with_its_atom_put_in_its_element_eV": 3.98, "the_same_with_no_atom_moved_eV": 4.11, "element_as": "bcc Ba (space group Im-3m)", "change_of_net_moment_muB": null}, "structure": {"cell": {"a": 10.831, "b": 8.559, "c": 6.502, "beta": 112.53}, "sites": [["Ba", "4i", 0.1636, 0, 0.323], ["Sb", "4i", 0.4877, 0, 0.7733], ["Sb", "8j", 0.1381, 0.2216, 0.7984]], "relaxed_in": "r²SCAN+rVV10", "starting_structure": "a calculated one from the Materials Project"}, "ground_state": {"method": "r²SCAN+rVV10", "program": "dft", "energy_above_hull_meV_per_atom": 0, "magnetic_order": "none"}, "notes_on_the_results": {"notes": ["Relaxing moves the nearest atoms: 10 Sb by between 0.13 Å inwards and 0.04 Å outwards.", "A learned potential (PET-OMat) gave DFT its first guess, and found no other low minimum by pushing the atoms around this vacancy."]}, "run_times": {"this_property": ["The learned potential PET-OMat, relaxations of a supercell with a vacancy (47 atoms, 1 defect position): 22 s on 16 vCPUs (Intel Xeon).", "r²SCAN+rVV10 relaxation in a fixed cell, 2 runs (12 k-points): 48 s (48 atoms, 5 steps) and 49 s (47 atoms, 4 steps) on 16 vCPUs (AMD EPYC).", "r²SCAN+rVV10 single point, 3 runs: from 32 s (47 atoms, 12 k-points) to 2.9 min (47 atoms, 108 k-points) on 16 vCPUs (AMD EPYC), summing to 4.0 min.", "r²SCAN+rVV10 single point (8 atoms, 72 k-points): 11 s on 4 vCPUs (AMD EPYC).", "Together these used 97 vCPU-minutes.", "Its runs, timed or not, include those on the perfect crystal, but not any shared ones behind its element's energy."]}}